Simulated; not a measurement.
{"material": "amorphous SiO₂/largely crystalline HfO₂ with an oxide layer of 75% V and 25% W", "family": "dipole layers between amorphous silica and largely crystalline hafnia", "design": {"dopant": "W", "codopant": "V", "share": 75}, "added_cations_1e14_per_cm2": {"V": 5.44, "W": 1.81}, "method": "Learned potentials made this structure. NEP89 quenched the two films, and PET-MAD relaxed them, and then, with every mass set to 25 u, melted the middle of the stack at 5000 K, held it at 3200 K for 4.5 ps, cooled it to 1400 K in 9 ps and then to 100 K, and relaxed it. r²SCAN at 500 eV (PAW, Γ point, dipole correction) then relaxed it for up to 12 steps, towards 0.12 eV/Å. Atoms tagged 0 stayed where the potentials put them, and those tagged 2 moved as one body. The undoped stacks' and crystalline oxides' values were calculated beforehand in the DFT code, with the same PAW files. A threshold shift is the vacuum step of a blank, which is the same stack with a layer of HfO₂, less this stack's.", "check_against_measurements": "This method missed its check: for six elements, differences between mean shifts were 0.32 V off, where 0.25 was allowed and predicting no change gives 0.44. That supports a large change's direction, and not its size. The other quantities are unchecked. No measured shift was compared for V. No measured shift was compared for W.", "limits": "There is no silicon channel, gate metal or fixed charge, and the layer was put at the interface by hand. The potentials have no explicit long-range electrostatics. PET-MAD's energies favour large dipoles more than r²SCAN's do, so it probably exaggerates differences between layers. The slab's free faces can set its gap. The melt's height is fixed by an assumed volume for each oxide, which the added thickness mostly repeats.", "note": "This is one small glass. Its step scatters from glass to glass by 0.6 to 1.2 V, depending on the layer, so only the mean of many is a prediction. A state's shares are as the DFT code divides it among the atoms, and another division would give other shares.", "zero_of_the_shifts": "The blank only adds HfO₂ to HfO₂, which should shift nothing, yet its vacuum step lies 0.26 ± 0.05 V from that of the stack with no layer, for an unknown cause. So the zero of these shifts is unsure by about that much, and those from the blank were mostly more negative than the measured ones. This layer's mean shift is negative from the blank and positive from the stack with no layer, so the calculation doesn't show which way it moves a threshold.", "threshold_shift_of_all_cells_V": {"mean": -0.19, "standard_error": 0.072, "cells": 119, "mean_from_the_stack_with_no_layer": 0.081}, "r2SCAN": {"vacuum_step_hafnia_less_silica_eV": -0.684, "slab_gap_eV": 1.632, "highest_filled_state_shares": {"O": 0.97, "Si": 0.0, "Hf": 0.0, "V": 0.0, "W": 0.02}, "lowest_empty_state_shares": {"O": 0.25, "Si": 0.01, "Hf": 0.0, "V": 0.73, "W": 0.01}, "threshold_shift_V": -0.836, "largest_force_left_eV_per_angstrom": 0.694, "dopants": {"V": {"effective_coordination_number": 3.56, "oxygen_bond_angstrom": 1.704, "share_of_its_oxygens_on_Si": 0.33, "share_of_its_oxygens_on_Hf": 0.33}, "W": {"effective_coordination_number": 3.74, "oxygen_bond_angstrom": 1.783, "share_of_its_oxygens_on_Si": 0.14, "share_of_its_oxygens_on_Hf": 0.43}}, "Si_O_Si_bridges": 44, "oxygens_on_one_Si": 9, "O_O_bonds": 0}, "structure_from_the_learned_potentials": {"cell_angstrom": [10.5, 10.5, 30.0], "elements": "O Si O Si O O O Si O O Si Si O O Si Si O Si O Si O O O O O O Si O O Si Si O Si O O O O O O O O O Si O Si Si Si Si O O O O O O O O Si Si O O O O Si Si O O Si O O O O Si O O Hf O Hf O O O O O O O Hf Hf O Hf O O O O O O O O O O O Hf O Hf O O O Hf Hf O Hf O Hf O O O O Hf O O O O O Hf Hf Hf O Hf O Hf O O O O O Hf Hf O Hf Hf Hf O Hf O Hf O O O V O O O V O O O O O O O O O V W V V O O W O V O O O O", "tags": "10011010111001110001011000111001110010000001100101111000100010110011111012112111111111122212211122222221211122212221212122211111222121122221112211111111111111111111111111111", "positions_angstrom": [[6.025, 1.168, 12.108], [8.084, 5.656, 6.459], [2.458, 1.23, 7.655], [0.766, 1.696, 11.86], [4.048, 6.093, 9.775], [4.621, 7.228, 5.364], [2.542, 3.113, 9.681], [8.967, 0.831, 7.043], [3.979, 7.291, 12.074], [5.769, 8.032, 10.239], [3.04, 3.452, 11.189], [7.81, 8.662, 6.661], [7.625, 8.585, 8.294], [8.338, 6.652, 10.449], [3.102, 6.382, 11.068], [6.561, 9.148, 9.385], [8.011, 5.58, 8.088], [2.859, 3.557, 5.626], [8.404, 7.239, 6.132], [8.048, 6.345, 12.015], [5.014, 1.647, 7.102], [9.835, 9.589, 15.661], [8.789, 4.984, 12.448], [6.356, 9.006, 6.029], [0.539, 3.223, 7.824], [4.599, 8.04, 7.827], [5.972, 2.461, 11.125], [9.35, 4.326, 9.956], [8.594, 7.957, 17.615], [5.016, 5.669, 5.778], [3.93, 6.607, 8.254], [7.301, 10.038, 10.534], [1.234, 7.387, 9.069], [2.662, 4.954, 11.653], [9.648, 1.973, 6.095], [4.716, 5.544, 7.356], [0.86, 0.784, 10.495], [10.43, 6.488, 8.811], [6.643, 5.344, 5.694], [5.637, 10.237, 8.617], [2.336, 6.854, 8.012], [2.965, 3.714, 7.238], [6.07, 1.26, 8.249], [7.355, 3.232, 11.361], [5.516, 7.709, 11.823], [10.417, 3.417, 6.305], [4.815, 8.59, 6.298], [10.049, 8.722, 17.109], [9.85, 0.458, 8.338], [9.798, 9.317, 10.728], [8.282, 10.251, 12.888], [2.156, 2.463, 12.089], [1.776, 7.176, 10.59], [3.967, 4.629, 5.031], [7.546, 1.38, 7.602], [0.984, 8.976, 8.903], [6.838, 10.291, 12.079], [3.644, 0.997, 6.513], [3.87, 9.921, 6.083], [9.304, 4.615, 6.074], [4.621, 3.273, 11.45], [1.226, 3.705, 5.322], [9.057, 5.774, 9.293], [8.877, 3.741, 11.393], [8.76, 9.914, 6.256], [3.258, 1.998, 5.266], [0.111, 10.18, 9.551], [5.926, 9.064, 12.613], [5.913, 2.168, 9.546], [6.735, 2.588, 19.351], [9.951, 2.626, 11.774], [2.073, 2.758, 8.19], [5.104, 5.122, 20.951], [3.264, 9.115, 23.147], [8.391, 3.718, 19.199], [8.397, 7.741, 21.301], [1.511, 8.0, 23.433], [1.615, 7.749, 21.304], [8.667, 0.054, 20.806], [3.244, 4.97, 19.34], [9.45, 10.139, 18.0], [10.253, 2.86, 19.503], [5.011, 10.439, 21.126], [8.679, 5.268, 20.581], [3.273, 1.075, 20.832], [3.312, 6.315, 20.842], [8.761, 7.562, 12.814], [10.262, 0.087, 24.535], [8.51, 4.185, 24.962], [5.009, 4.184, 24.969], [5.084, 7.678, 21.272], [8.513, 1.379, 24.91], [1.514, 9.439, 24.959], [6.684, 5.106, 18.97], [8.421, 2.548, 21.296], [8.804, 5.16, 17.643], [10.261, 9.115, 23.146], [8.51, 9.437, 24.961], [5.011, 6.628, 24.912], [3.263, 5.335, 24.537], [10.258, 1.338, 22.951], [3.264, 0.084, 24.538], [1.508, 6.629, 24.904], [6.757, 7.578, 19.236], [1.507, 1.38, 24.908], [10.202, 1.363, 20.893], [10.326, 6.5, 20.837], [8.698, 1.638, 14.856], [6.762, 0.085, 24.538], [3.264, 3.865, 23.147], [8.51, 2.749, 23.436], [10.255, 8.091, 19.632], [6.758, 3.866, 23.148], [3.263, 1.338, 22.956], [5.012, 9.436, 24.965], [1.633, 3.777, 19.692], [6.756, 6.589, 22.956], [3.315, 10.191, 19.338], [6.759, 9.116, 23.145], [1.54, 2.494, 21.355], [10.261, 6.587, 22.951], [8.51, 8.0, 23.435], [6.76, 5.334, 24.54], [1.707, 8.914, 19.463], [5.01, 2.452, 21.248], [8.364, 8.998, 19.512], [6.7, 6.355, 16.409], [4.922, 3.718, 19.361], [1.514, 4.187, 24.961], [3.263, 6.588, 22.954], [5.015, 1.379, 24.914], [4.635, 4.166, 17.28], [8.513, 6.626, 24.905], [6.723, 1.151, 20.811], [6.772, 6.287, 20.833], [10.262, 3.863, 23.146], [5.011, 7.998, 23.436], [1.513, 2.749, 23.434], [10.262, 5.335, 24.534], [3.334, 7.661, 19.362], [4.972, 9.018, 19.596], [6.694, 10.188, 19.308], [5.01, 2.748, 23.438], [6.76, 1.34, 22.954], [1.099, 8.898, 17.586], [4.686, 0.342, 15.134], [1.191, 2.923, 16.083], [0.368, 8.983, 13.309], [0.483, 1.278, 15.991], [0.587, 0.92, 13.256], [9.486, 9.065, 12.42], [1.432, 5.229, 21.12], [2.638, 3.271, 15.235], [6.466, 6.467, 12.276], [1.61, 3.168, 17.63], [10.447, 7.102, 16.379], [1.233, 0.068, 20.608], [0.552, 5.547, 18.731], [2.192, 9.892, 14.971], [8.669, 2.353, 17.49], [3.597, 4.662, 16.054], [5.396, 0.161, 16.683], [7.522, 6.362, 17.737], [0.514, 5.663, 16.993], [3.236, 2.498, 19.455], [4.908, 9.121, 17.484], [8.882, 0.965, 16.424], [2.2, 5.736, 16.59], [0.746, 10.344, 14.657], [4.941, 1.53, 17.649], [7.254, 0.097, 16.443], [4.403, 5.391, 14.913], [0.122, 4.266, 15.836]]}, "structure_after_r2SCAN": {"cell_angstrom": [10.5, 10.5, 30.0], "elements": "O Si O Si O O O Si O O Si Si O O Si Si O Si O Si O O O O O O Si O O Si Si O Si O O O O O O O O O Si O Si Si Si Si O O O O O O O O Si Si O O O O Si Si O O Si O O O O Si O O Hf O Hf O O O O O O O Hf Hf O Hf O O O O O O O O O O O Hf O Hf O O O Hf Hf O Hf O Hf O O O O Hf O O O O O Hf Hf Hf O Hf O Hf O O O O O Hf Hf O Hf Hf Hf O Hf O Hf O O O V O O O V O O O O O O O O O V W V V O O W O V O O O O", "tags": "10011010111001110001011000111001110010000001100101111000100010110011111012112111111111122212211122222221211122212221212122211111222121122221112211111111111111111111111111111", "positions_angstrom": [[5.99, 1.161, 12.082], [8.084, 5.656, 6.459], [2.458, 1.23, 7.655], [0.807, 1.712, 11.816], [4.047, 6.083, 9.768], [4.621, 7.228, 5.364], [2.554, 3.127, 9.672], [8.967, 0.831, 7.043], [3.987, 7.276, 12.069], [5.76, 8.031, 10.222], [3.07, 3.456, 11.181], [7.81, 8.662, 6.661], [7.625, 8.585, 8.294], [8.352, 6.682, 10.433], [3.104, 6.375, 11.065], [6.569, 9.153, 9.396], [8.011, 5.58, 8.088], [2.859, 3.557, 5.626], [8.404, 7.239, 6.132], [8.067, 6.383, 12.001], [5.014, 1.647, 7.102], [10.147, 9.838, 15.904], [8.81, 5.019, 12.425], [6.356, 9.006, 6.029], [0.539, 3.223, 7.824], [4.599, 8.04, 7.827], [5.997, 2.466, 11.122], [9.334, 4.333, 9.941], [9.096, 8.187, 17.911], [5.016, 5.669, 5.778], [3.93, 6.607, 8.254], [7.31, 10.022, 10.558], [1.233, 7.388, 9.071], [2.665, 4.948, 11.652], [9.648, 1.973, 6.095], [4.716, 5.544, 7.356], [0.908, 0.854, 10.416], [10.43, 6.488, 8.811], [6.643, 5.344, 5.694], [5.637, 10.237, 8.617], [2.336, 6.854, 8.012], [2.965, 3.714, 7.238], [6.07, 1.26, 8.249], [7.397, 3.198, 11.38], [5.522, 7.699, 11.81], [10.417, 3.417, 6.305], [4.815, 8.59, 6.298], [10.504, 8.939, 17.32], [9.85, 0.458, 8.338], [9.864, 9.414, 10.813], [8.238, 10.312, 12.943], [2.213, 2.443, 12.082], [1.78, 7.17, 10.587], [3.967, 4.629, 5.031], [7.546, 1.38, 7.602], [0.984, 8.976, 8.903], [6.822, 10.29, 12.1], [3.644, 0.997, 6.513], [3.87, 9.921, 6.083], [9.304, 4.615, 6.074], [4.656, 3.306, 11.419], [1.226, 3.705, 5.322], [9.055, 5.785, 9.292], [8.902, 3.758, 11.395], [8.76, 9.914, 6.256], [3.258, 1.998, 5.266], [0.13, 10.197, 9.563], [5.92, 9.05, 12.596], [5.938, 2.176, 9.54], [7.099, 2.903, 19.625], [10.025, 2.686, 11.753], [2.073, 2.758, 8.19], [5.46, 5.58, 21.404], [3.656, 9.548, 23.494], [8.753, 4.085, 19.446], [8.776, 8.179, 21.644], [1.904, 8.434, 23.78], [1.998, 8.188, 21.666], [9.129, 0.488, 21.006], [3.689, 5.361, 19.672], [9.821, 10.436, 18.185], [10.625, 3.32, 19.821], [5.404, 10.886, 21.452], [9.106, 5.706, 20.818], [3.651, 1.484, 21.165], [3.656, 6.726, 21.181], [8.749, 7.624, 12.784], [10.654, 0.521, 24.882], [8.903, 4.619, 25.308], [5.402, 4.618, 25.316], [5.492, 8.12, 21.594], [8.906, 1.813, 25.257], [1.906, 9.873, 25.306], [7.024, 5.488, 19.42], [8.799, 2.954, 21.638], [8.984, 5.417, 17.896], [10.653, 9.548, 23.493], [8.903, 9.87, 25.308], [5.403, 7.061, 25.259], [3.655, 5.768, 24.884], [10.651, 1.771, 23.298], [3.656, 0.518, 24.885], [1.901, 7.062, 25.251], [7.2, 7.954, 19.548], [1.9, 1.814, 25.255], [10.604, 1.842, 21.236], [10.655, 6.958, 21.253], [9.047, 1.73, 15.087], [7.154, 0.519, 24.885], [3.656, 4.299, 23.494], [8.902, 3.183, 23.782], [10.661, 8.454, 19.954], [7.15, 4.3, 23.495], [3.656, 1.772, 23.302], [5.404, 9.869, 25.312], [2.067, 4.135, 19.87], [7.148, 7.022, 23.303], [3.714, 10.583, 19.677], [7.151, 9.55, 23.492], [1.954, 2.958, 21.654], [10.654, 7.021, 23.298], [8.902, 8.434, 23.782], [7.152, 5.768, 24.886], [2.085, 9.327, 19.793], [5.438, 2.897, 21.61], [8.784, 9.382, 19.778], [6.919, 6.821, 16.847], [5.359, 4.158, 19.854], [1.907, 4.62, 25.308], [3.655, 7.022, 23.301], [5.407, 1.812, 25.261], [5.163, 4.319, 17.687], [8.905, 7.06, 25.252], [7.14, 1.539, 21.143], [7.157, 6.712, 21.191], [10.655, 4.297, 23.493], [5.404, 8.432, 23.783], [1.906, 3.183, 23.781], [10.655, 5.768, 24.881], [3.689, 8.058, 19.716], [5.361, 9.42, 19.932], [7.09, 10.541, 19.666], [5.403, 3.181, 23.785], [7.152, 1.774, 23.301], [1.5, 9.247, 17.9], [5.182, -0.162, 15.078], [1.719, 3.089, 16.32], [0.25, 9.035, 13.534], [0.886, 1.55, 15.989], [0.579, 0.881, 13.163], [9.491, 9.15, 12.518], [1.728, 5.68, 21.208], [3.23, 3.359, 15.58], [6.477, 6.458, 12.241], [1.979, 3.173, 17.918], [11.022, 7.464, 16.477], [1.614, 0.522, 20.9], [1.175, 5.724, 18.539], [2.295, 10.076, 14.883], [9.085, 2.647, 17.73], [4.317, 4.718, 16.3], [5.636, 0.165, 16.711], [7.875, 6.733, 18.088], [1.293, 6.021, 16.918], [3.702, 2.869, 19.76], [5.309, 9.288, 17.825], [9.172, 1.204, 16.722], [2.99, 5.988, 16.543], [0.848, 10.603, 14.734], [4.788, 1.55, 17.277], [7.498, 0.481, 16.829], [5.318, 5.121, 15.141], [0.765, 4.546, 16.018]]}, "run_times": ["melt and quench of 2 cells with the learned potential PET-MAD, 64 runs (173 atoms): 3,516 to 6,441 s each on 4 vCPUs (AMD EPYC).", "r²SCAN relaxation, 128 runs (173 atoms): 107 to 1,546 s each on 16 vCPUs (AMD EPYC, Intel Xeon).", "HSE06 single point, 4 runs (173 atoms): 647 to 3,188 s each on 16 vCPUs (AMD EPYC, Intel Xeon)."]}